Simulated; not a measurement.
{"material": "Si₀.₆₅₆₂₅Ge₀.₂₈₁₂₅Sn₀.₀₆₂₅/Si₀.₈₄₃₇₅Ge₀.₁₅₆₂₅ on Si₀.₅Ge₀.₅(001)", "family": "junctions of silicon, germanium and tin", "design": {"substrate": "Si0.5Ge0.5", "face": "001", "first": "Si0.65625Ge0.28125Sn0.0625", "second": "Si0.84375Ge0.15625"}, "junction": "Si₀.₆₅₆₂₅Ge₀.₂₈₁₂₅Sn₀.₀₆₂₅/Si₀.₈₄₃₇₅Ge₀.₁₅₆₂₅ on Si₀.₅Ge₀.₅(001)", "substrate": "Si0.5Ge0.5", "face": "001", "method": "VASP. Each layer is strained to the substrate's lattice and relaxed in r²SCAN+rVV10. Its band edges are HSE06's, plus the shift that spin–orbit coupling gives the valence edge in r²SCAN. A superlattice of the two, relaxed in r²SCAN, lines them up. An alloy's conduction edge is the centre of its lowest unfolded valley. Its valence edge comes from the centre of its cell's three top levels, split again by the standard three-band formula, with its parents' calculated splitting under this strain and the cell's own strength of spin–orbit coupling.", "check_against_measurements": {"summary": "Against 19 measured junctions on (001), the barrier for holes missed by 0.10 eV on average, which passed narrowly. Most were measured by only one laboratory each, 17 have pure silicon as one side, and only three differ in tin, by up to 10%. The four barriers for electrons all join silicon to alloys with at most 35% germanium, so those in germanium-rich or tin alloys are unchecked, as are junctions of germanium with its tin alloys, the (110) face and the gaps.", "properties": {"barrier for holes": {"bar": "met", "least_change_taken_as_resolved": "0.2 eV"}, "barrier for electrons": {"bar": "missed, with only four measured junctions against the six needed, though those were 0.05 eV off on average", "least_change_taken_as_resolved": "0.2 eV"}}}, "limits": "The atoms are at rest and the interfaces abrupt. Each layer is taken as coherent and uniform, whether or not it could be grown so. This method's gaps are mostly too small, by up to about 0.3 eV in cubic III–V compounds, 0.5 in cubic II–VI ones and 0.9 in ZnO, so it can close a narrow gap that is really open. Against the centre of the top levels in cells of 256 atoms, in r²SCAN without spin–orbit coupling, an alloy's valence edge was mostly within 0.04 eV, but up to 0.12 too low in alloys of very unlike anions, whose highest, partly localised level lay up to 0.18 above it. The small cell also mixes the valleys, so the conduction edge can lie 0.3 eV above the cell's lowest level, and is then uncertain by about 0.1.", "definition": "A barrier is the step in energy that a carrier meets in passing from the first layer into the second, as the mean of the superlattice's two interfaces. For electrons it is the second layer's conduction edge less the first's, and for holes the first layer's valence edge less the second's.", "barriers_eV": {"HSE06": {"electrons": -0.253, "holes": 0.123}, "HSE06 with spin–orbit coupling": {"electrons": -0.253, "holes": 0.176}}, "alignment_as_calculated": "of type II, with electrons in the second layer and holes in the first, whose edges lie 0.67 eV apart, though its smaller barrier is near enough to zero for the method's error to change the type", "first_layer": {"material": "Si0.65625Ge0.28125Sn0.0625", "cell": "one special quasirandom structure of 32 atoms", "unstrained_a_by_Vegards_law_A": 5.562, "mean_strain_in_plane_percent": -0.38, "strain_along_growth_axis_percent": 0.06, "mean_tensile_stress_in_plane_GPa": -0.4, "mean_bond_lengths_A": {"Ge–Ge": 2.441, "Ge–Sn": 2.569, "Si–Ge": 2.4, "Si–Si": 2.361, "Si–Sn": 2.535}, "band_gap_eV": {"HSE06": 0.987, "HSE06 with spin–orbit coupling": 0.926}, "HSE06_valleys_above_conduction_edge_eV": {"Δ": [0.01, 0.01, 0.0], "X": [0.08, 0.12, 0.1], "L": [0.59, 0.6, 0.56, 0.59], "Γ": [1.71]}, "splitting_of_top_two_valence_bands_from_its_parents_under_this_strain_eV": 0.032, "small_cells_own_highest_level_above_the_valence_edge_eV": 0.027, "structure_before_relaxing": {"cell_A": [[7.836, 0.0, 0.0], [0.0, 7.836, 0.0], [0.0, 0.0, 11.164]], "symbols": ["Si", "Si", "Si", "Si", "Si", "Ge", "Sn", "Si", "Si", "Sn", "Si", "Si", "Ge", "Si", "Si", "Si", "Si", "Si", "Si", "Ge", "Si", "Si", "Ge", "Ge", "Si", "Si", "Si", "Ge", "Si", "Ge", "Ge", "Ge"], "positions_A": [[0.0, 0.0, 0.698], [1.959, 0.0, 2.093], [1.959, 1.959, 3.489], [0.0, 1.959, 4.884], [0.0, 0.0, 6.28], [1.959, 0.0, 7.675], [1.959, 1.959, 9.07], [0.0, 1.959, 10.466], [0.0, 3.918, 0.698], [1.959, 3.918, 2.093], [1.959, 5.877, 3.489], [0.0, 5.877, 4.884], [0.0, 3.918, 6.28], [1.959, 3.918, 7.675], [1.959, 5.877, 9.07], [0.0, 5.877, 10.466], [3.918, 0.0, 0.698], [5.877, 0.0, 2.093], [5.877, 1.959, 3.489], [3.918, 1.959, 4.884], [3.918, 0.0, 6.28], [5.877, 0.0, 7.675], [5.877, 1.959, 9.07], [3.918, 1.959, 10.466], [3.918, 3.918, 0.698], [5.877, 3.918, 2.093], [5.877, 5.877, 3.489], [3.918, 5.877, 4.884], [3.918, 3.918, 6.28], [5.877, 3.918, 7.675], [5.877, 5.877, 9.07], [3.918, 5.877, 10.466]]}, "structure_after_relaxing": {"cell_A": [[7.836, 0.0, 0.0], [0.0, 7.836, 0.0], [0.0, 0.0, 11.131]], "symbols": ["Si", "Si", "Si", "Si", "Si", "Ge", "Sn", "Si", "Si", "Sn", "Si", "Si", "Ge", "Si", "Si", "Si", "Si", "Si", "Si", "Ge", "Si", "Si", "Ge", "Ge", "Si", "Si", "Si", "Ge", "Si", "Ge", "Ge", "Ge"], "positions_A": [[-0.012, -0.022, 0.732], [1.948, -0.002, 2.102], [1.934, 1.836, 3.551], [-0.016, 1.916, 4.857], [-0.057, -0.014, 6.218], [1.942, -0.108, 7.556], [1.941, 1.982, 9.056], [-0.105, 1.937, 10.537], [-0.132, 3.936, 0.628], [1.941, 3.915, 2.099], [1.936, 5.997, 3.55], [-0.032, 5.925, 4.834], [0.014, 3.939, 6.187], [1.971, 4.032, 7.574], [1.935, 5.86, 9.044], [0.004, 5.893, 10.432], [3.928, -0.022, 0.785], [5.887, -0.022, 2.111], [5.901, 1.956, 3.452], [3.932, 1.942, 4.883], [3.966, -0.017, 6.27], [5.887, -0.004, 7.61], [5.905, 1.906, 9.03], [4.027, 1.932, 10.547], [4.047, 3.937, 0.686], [5.894, 3.939, 2.111], [5.905, 5.88, 3.452], [3.956, 5.899, 4.855], [3.905, 3.941, 6.242], [5.866, 3.919, 7.632], [5.903, 5.926, 9.026], [3.913, 5.899, 10.442]]}}, "second_layer": {"material": "Si0.84375Ge0.15625", "cell": "one special quasirandom structure of 32 atoms", "unstrained_a_by_Vegards_law_A": 5.466, "mean_strain_in_plane_percent": 1.37, "strain_along_growth_axis_percent": -1.19, "mean_tensile_stress_in_plane_GPa": 2.5, "mean_bond_lengths_A": {"Ge–Ge": 2.448, "Si–Ge": 2.402, "Si–Si": 2.369}, "band_gap_eV": {"HSE06": 0.857, "HSE06 with spin–orbit coupling": 0.849}, "HSE06_valleys_above_conduction_edge_eV": {"Δ": [0.24, 0.24, 0.0], "X": [0.32, 0.32, 0.14], "L": [0.93, 0.93, 0.93, 0.94], "Γ": [2.2]}, "splitting_of_top_two_valence_bands_from_its_parents_under_this_strain_eV": 0.153, "small_cells_own_highest_level_above_the_valence_edge_eV": 0.002, "structure_before_relaxing": {"cell_A": [[7.836, 0.0, 0.0], [0.0, 7.836, 0.0], [0.0, 0.0, 10.793]], "symbols": ["Si", "Si", "Si", "Si", "Si", "Si", "Si", "Si", "Si", "Si", "Si", "Ge", "Si", "Si", "Si", "Ge", "Ge", "Si", "Si", "Si", "Si", "Si", "Si", "Si", "Si", "Ge", "Si", "Si", "Si", "Si", "Si", "Ge"], "positions_A": [[0.0, 0.0, 0.675], [1.959, 0.0, 2.024], [1.959, 1.959, 3.373], [0.0, 1.959, 4.722], [0.0, 0.0, 6.071], [1.959, 0.0, 7.42], [1.959, 1.959, 8.769], [0.0, 1.959, 10.118], [0.0, 3.918, 0.675], [1.959, 3.918, 2.024], [1.959, 5.877, 3.373], [0.0, 5.877, 4.722], [0.0, 3.918, 6.071], [1.959, 3.918, 7.42], [1.959, 5.877, 8.769], [0.0, 5.877, 10.118], [3.918, 0.0, 0.675], [5.877, 0.0, 2.024], [5.877, 1.959, 3.373], [3.918, 1.959, 4.722], [3.918, 0.0, 6.071], [5.877, 0.0, 7.42], [5.877, 1.959, 8.769], [3.918, 1.959, 10.118], [3.918, 3.918, 0.675], [5.877, 3.918, 2.024], [5.877, 5.877, 3.373], [3.918, 5.877, 4.722], [3.918, 3.918, 6.071], [5.877, 3.918, 7.42], [5.877, 5.877, 8.769], [3.918, 5.877, 10.118]]}, "structure_after_relaxing": {"cell_A": [[7.836, 0.0, 0.0], [0.0, 7.836, 0.0], [0.0, 0.0, 10.802]], "symbols": ["Si", "Si", "Si", "Si", "Si", "Si", "Si", "Si", "Si", "Si", "Si", "Ge", "Si", "Si", "Si", "Ge", "Ge", "Si", "Si", "Si", "Si", "Si", "Si", "Si", "Si", "Ge", "Si", "Si", "Si", "Si", "Si", "Ge"], "positions_A": [[0.001, 0.025, 0.696], [1.938, 0.01, 2.05], [1.956, 1.961, 3.391], [0.003, 1.959, 4.738], [0.003, 0.028, 6.097], [1.963, 0.011, 7.422], [1.959, 1.96, 8.773], [0.004, 1.957, 10.124], [0.024, 3.894, 0.675], [1.962, 3.906, 2.029], [1.979, 5.874, 3.359], [0.004, 5.878, 4.736], [-0.0, 3.891, 6.09], [1.959, 3.908, 7.415], [1.954, 5.877, 8.726], [0.004, 5.881, 10.122], [3.918, 0.03, 0.691], [5.898, 0.01, 2.052], [5.881, 1.937, 3.412], [3.915, 1.955, 4.731], [3.915, 0.004, 6.076], [5.874, 0.011, 7.423], [5.877, 1.964, 8.779], [3.914, 1.98, 10.103], [3.894, 3.889, 0.668], [5.874, 3.906, 2.03], [5.857, 5.897, 3.38], [3.915, 5.881, 4.728], [3.918, 3.914, 6.069], [5.877, 3.908, 7.416], [5.882, 5.874, 8.732], [3.914, 5.854, 10.099]]}}, "superlattice_before_relaxing": {"cell_A": [[7.836, 0.0, 0.0], [0.0, 7.836, 0.0], [0.0, 0.0, 32.899]], "symbols": ["Si", "Si", "Si", "Si", "Si", "Ge", "Sn", "Si", "Si", "Sn", "Si", "Si", "Ge", "Si", "Si", "Si", "Si", "Si", "Si", "Ge", "Si", "Si", "Ge", "Ge", "Si", "Si", "Si", "Ge", "Si", "Ge", "Ge", "Ge", "Si", "Si", "Si", "Si", "Si", "Sn", "Si", "Si", "Si", "Si", "Si", "Ge", "Si", "Si", "Si", "Ge", "Si", "Si", "Si", "Si", "Si", "Si", "Si", "Si", "Si", "Si", "Si", "Ge", "Si", "Si", "Si", "Ge", "Ge", "Si", "Si", "Si", "Si", "Si", "Si", "Si", "Si", "Ge", "Si", "Si", "Si", "Si", "Si", "Ge", "Si", "Si", "Si", "Si", "Si", "Si", "Si", "Ge", "Ge", "Si", "Si", "Si", "Si", "Ge", "Si", "Si"], "positions_A": [[7.824, 7.815, 0.732], [1.948, 7.834, 2.102], [1.934, 1.836, 3.551], [7.82, 1.916, 4.857], [7.779, 7.822, 6.218], [1.942, 7.728, 7.556], [1.941, 1.982, 9.056], [7.731, 1.937, 10.537], [7.705, 3.936, 0.628], [1.941, 3.915, 2.099], [1.936, 5.997, 3.55], [7.804, 5.925, 4.834], [0.014, 3.939, 6.187], [1.971, 4.032, 7.574], [1.935, 5.86, 9.044], [0.004, 5.893, 10.432], [3.928, 7.814, 0.785], [5.887, 7.815, 2.111], [5.901, 1.956, 3.452], [3.932, 1.942, 4.883], [3.966, 7.819, 6.27], [5.887, 7.833, 7.61], [5.905, 1.906, 9.03], [4.027, 1.932, 10.547], [4.047, 3.937, 0.686], [5.894, 3.939, 2.111], [5.905, 5.88, 3.452], [3.956, 5.899, 4.855], [3.905, 3.941, 6.242], [5.866, 3.919, 7.632], [5.903, 5.926, 9.026], [3.913, 5.899, 10.442], [7.824, 7.815, 11.863], [1.948, 7.834, 13.232], [1.934, 1.836, 14.682], [7.82, 1.916, 15.988], [7.705, 3.936, 11.759], [1.941, 3.915, 13.23], [1.936, 5.997, 14.681], [7.804, 5.925, 15.965], [3.928, 7.814, 11.916], [5.887, 7.815, 13.241], [5.901, 1.956, 14.583], [3.932, 1.942, 16.014], [4.047, 3.937, 11.817], [5.894, 3.939, 13.242], [5.905, 5.88, 14.583], [3.956, 5.899, 15.985], [0.001, 0.025, 17.392], [1.938, 0.01, 18.747], [1.956, 1.961, 20.087], [0.003, 1.959, 21.434], [0.003, 0.028, 22.793], [1.963, 0.011, 24.118], [1.959, 1.96, 25.469], [0.004, 1.957, 26.821], [0.024, 3.894, 17.371], [1.962, 3.906, 18.725], [1.979, 5.874, 20.055], [0.004, 5.878, 21.432], [7.836, 3.891, 22.786], [1.959, 3.908, 24.111], [1.954, 5.877, 25.422], [0.004, 5.881, 26.818], [3.918, 0.03, 17.387], [5.898, 0.01, 18.748], [5.881, 1.937, 20.108], [3.915, 1.955, 21.427], [3.915, 0.004, 22.772], [5.874, 0.011, 24.119], [5.877, 1.964, 25.475], [3.914, 1.98, 26.799], [3.894, 3.889, 17.364], [5.874, 3.906, 18.726], [5.857, 5.897, 20.076], [3.915, 5.881, 21.424], [3.918, 3.914, 22.765], [5.877, 3.908, 24.112], [5.882, 5.874, 25.428], [3.914, 5.854, 26.795], [0.001, 0.025, 28.194], [1.938, 0.01, 29.548], [1.956, 1.961, 30.889], [0.003, 1.959, 32.236], [0.024, 3.894, 28.173], [1.962, 3.906, 29.527], [1.979, 5.874, 30.857], [0.004, 5.878, 32.234], [3.918, 0.03, 28.189], [5.898, 0.01, 29.55], [5.881, 1.937, 30.91], [3.915, 1.955, 32.229], [3.894, 3.889, 28.166], [5.874, 3.906, 29.528], [5.857, 5.897, 30.878], [3.915, 5.881, 32.226]]}, "superlattice_after_relaxing": {"cell_A": [[7.836, 0.0, 0.0], [0.0, 7.836, 0.0], [0.0, 0.0, 32.899]], "symbols": ["Si", "Si", "Si", "Si", "Si", "Ge", "Sn", "Si", "Si", "Sn", "Si", "Si", "Ge", "Si", "Si", "Si", "Si", "Si", "Si", "Ge", "Si", "Si", "Ge", "Ge", "Si", "Si", "Si", "Ge", "Si", "Ge", "Ge", "Ge", "Si", "Si", "Si", "Si", "Si", "Sn", "Si", "Si", "Si", "Si", "Si", "Ge", "Si", "Si", "Si", "Ge", "Si", "Si", "Si", "Si", "Si", "Si", "Si", "Si", "Si", "Si", "Si", "Ge", "Si", "Si", "Si", "Ge", "Ge", "Si", "Si", "Si", "Si", "Si", "Si", "Si", "Si", "Ge", "Si", "Si", "Si", "Si", "Si", "Ge", "Si", "Si", "Si", "Si", "Si", "Si", "Si", "Ge", "Ge", "Si", "Si", "Si", "Si", "Ge", "Si", "Si"], "positions_A": [[7.839, 7.866, 0.757], [1.963, 7.843, 2.103], [1.947, 1.838, 3.557], [7.821, 1.917, 4.847], [7.776, 7.818, 6.204], [1.941, 7.725, 7.549], [1.941, 1.982, 9.055], [7.727, 1.934, 10.537], [7.723, 3.891, 0.648], [1.96, 3.915, 2.102], [1.943, 6.003, 3.543], [7.795, 5.926, 4.804], [0.011, 3.944, 6.175], [1.97, 4.038, 7.568], [1.934, 5.86, 9.041], [0.004, 5.894, 10.425], [3.916, 7.842, 0.736], [5.874, 7.853, 2.086], [5.888, 1.96, 3.46], [3.933, 1.943, 4.898], [3.97, 7.814, 6.268], [5.889, 7.831, 7.606], [5.905, 1.903, 9.029], [4.03, 1.93, 10.556], [4.033, 3.918, 0.629], [5.878, 3.906, 2.078], [5.898, 5.881, 3.399], [3.966, 5.9, 4.839], [3.907, 3.948, 6.24], [5.866, 3.92, 7.63], [5.903, 5.927, 9.024], [3.913, 5.899, 10.444], [7.822, 7.808, 11.86], [1.937, 7.829, 13.236], [1.918, 1.836, 14.674], [7.815, 1.93, 16.006], [7.699, 3.94, 11.749], [1.933, 3.915, 13.219], [1.921, 5.99, 14.683], [7.826, 5.902, 16.027], [3.929, 7.808, 11.931], [5.896, 7.801, 13.255], [5.918, 1.956, 14.568], [3.938, 1.956, 15.958], [4.053, 3.94, 11.826], [5.906, 3.949, 13.249], [5.917, 5.877, 14.627], [3.928, 5.877, 15.988], [-0.028, 0.002, 17.394], [1.931, 0.006, 18.735], [1.951, 1.963, 20.073], [0.006, 1.963, 21.434], [0.003, 0.029, 22.793], [1.963, 0.012, 24.118], [1.96, 1.963, 25.471], [0.008, 1.96, 26.826], [0.026, 3.913, 17.323], [1.955, 3.909, 18.703], [1.975, 5.871, 20.049], [0.007, 5.871, 21.44], [7.838, 3.888, 22.794], [1.96, 3.906, 24.113], [1.956, 5.875, 25.421], [0.009, 5.877, 26.823], [3.945, 0.008, 17.422], [5.905, 0.003, 18.785], [5.884, 1.95, 20.108], [3.912, 1.959, 21.419], [3.914, 0.005, 22.766], [5.872, 0.012, 24.121], [5.876, 1.964, 25.482], [3.91, 1.984, 26.804], [3.891, 3.907, 17.347], [5.879, 3.912, 18.703], [5.86, 5.884, 20.089], [3.91, 5.876, 21.423], [3.915, 3.912, 22.767], [5.876, 3.907, 24.115], [5.881, 5.873, 25.433], [3.91, 5.851, 26.801], [0.013, 0.025, 28.194], [1.939, 0.011, 29.572], [1.957, 1.962, 30.923], [-0.016, 1.938, 32.251], [0.026, 3.894, 28.19], [1.962, 3.908, 29.554], [1.98, 5.876, 30.892], [-0.019, 5.902, 32.246], [3.906, 0.03, 28.187], [5.898, 0.011, 29.518], [5.88, 1.906, 30.903], [3.934, 1.936, 32.247], [3.892, 3.889, 28.184], [5.873, 3.905, 29.551], [5.856, 5.928, 30.867], [3.938, 5.905, 32.241]]}, "run_times": ["r²SCAN+rVV10 relaxation of a strained layer in VASP, 2 runs (32 atoms): 821 to 1,420 s each on 16 vCPUs (AMD EPYC, Intel Xeon).", "r²SCAN and HSE06 levels of a strained layer in VASP, 2 runs (32 atoms): 625 to 1,673 s each on 16 vCPUs (AMD EPYC, Intel Xeon).", "r²SCAN levels of a strained layer, without and with spin–orbit coupling, in VASP, 2 runs (32 atoms): 342 to 383 s each on 16 vCPUs (Intel Xeon).", "r²SCAN relaxation of the superlattice in VASP (96 atoms): 440 s on 60 vCPUs (AMD EPYC)."]}